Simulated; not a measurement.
{"step": "CH3N(CH3)CH2C(CH3)(O)O* + O* → CH3N(CH2)CH2C(CH3)(O)O* + OH*", "face": "Cu(111)", "about": "Part of a network of reactions for the thermal atomic layer deposition of Cu on itself. The slab was cut from the crystal at rev-vdW-DF2's lattice (a = 3.608 Å), and is 6.2 Å thick, with its lowest 50% of atoms held. In rev-vdW-DF2's tests of this slab with Cl, CO and an adatom, a finer k-mesh than the energies' moved an energy of adsorption by up to 0.02 eV (1.4%), a wider cell (where the site was the same) by 0.03 eV (2.2%), and more held layers by 0.04 eV (3.0%), where the percentages are of those energies' mean size.", "method": "Plane-wave PAW DFT in our DFT code. rev-vdW-DF2 made the structures and vibrations, from starts that learned potentials proposed, and r²SCAN+rVV10, optB88-vdW and RPBE are single points on those structures. optB88-vdW is close kin to rev-vdW-DF2, so their agreement shows little, and RPBE has no dispersion, so it binds large fragments too weakly. A star marks what is adsorbed. Each fragment is alone in its cell on a clean face, where a film that grows is crowded and rough. Energies are electronic, with no zero-point energy unless they say so. The slab is Cu64, with its lowest 32 atoms held, in a cell of 0.90 nm² by 25 Å, with a dipole correction. Its k-mesh is 2×2 shifted for structures and 4×4 shifted for energies, which are extrapolated from a Gaussian smearing of 0.2 eV. Each energy had a search for lower electronic states. rev-vdW-DF2's also tested for a magnet, and the other methods have spin only where it found one. Wavenumbers are with the slab held still, so by the reduced mass the stretch of a bond to one of its atoms is too low, by up to about half where that atom is much the lighter. Reactants and products are each at their lowest found, and apart, from runs that aren't among those timed here. Atoms count as bonded within 1.22 times the sum of their covalent radii plus 0.1 Å, and hollows of different stacking aren't told apart.", "search": "The learned potential PET-MAD began 18 scans and 40 guesses with the bonds half made, and refined the lowest, which it also tried at 24 other places. Another learned potential climbed from 32 copies of the lowest tops. DFT tried 3 of the lowest paths, and a lower one may exist. Moves between sites and conformers are taken to be faster than the step. One calculator jumped between all these structures, which is the likely cause of any warning on its trajectory's energy.", "known_errors": ["Against 15 barriers of small molecules on Ru, Rh, Ir and NiAl, derived from measurements (three are those of functionals that match molecular beams, one of them RPBE), the mean absolute error was 0.41 eV (46% of the mean size) in rev-vdW-DF2, 0.50 (55%) in r²SCAN+rVV10, 0.35 (39%) in optB88-vdW and 0.16 (18%) in RPBE. On average rev-vdW-DF2 put the 7 from the gas 0.56 eV (77%) too low, the 5 splittings on the surface 0.29 eV (31%) too low and the 3 recombinations 0.28 eV (22%) too high. In rev-vdW-DF2, 29 differences between them of over 0.2 eV (0.87 on average) were 58% off, and 86% had the right sign. So rev-vdW-DF2 missed our pass mark (0.2 eV and 25%, with differences under 50% off and 85% right in sign). RPBE met it. Trends between faces are barely tested. No measured case had a halogen, a precursor or a large ligand, or was on Mo or a silicide.", "A random 162 steps were searched again on PET-MAD alone, about three times as hard and from another seed. In rev-vdW-DF2 its top was over 0.1 eV lower (about 14% of a typical barrier) in 24, and that much higher in 11. Only 10 of the lower ones were converged saddles that lead to the products, and those were at most 0.5 eV lower.", "As a test of the program alone, VASP made r²SCAN+rVV10 single points on the same structures for 1099 steps of smaller fragments without spin. Its barriers differed from our DFT code's by a mean 0.004 eV (0.6% of their mean size), and by at most 0.03."], "outcome": "The top is a saddle that was converged on DFT's forces, with a negative curvature along its mode. DFT relaxations from its two sides gave the structures before and after it. Those could stop at 0.05 eV/Å, so either may be a shelf and no true minimum.", "top_above_the_reactants_eV": {"rev-vdW-DF2": 0.99, "r²SCAN+rVV10": 1.18, "optB88-vdW": 1.04, "RPBE": 0.86, "range": "0.32 eV, 31% of their mean size (0.19 eV without RPBE)"}, "reaction_energy_eV": {"rev-vdW-DF2": 0.07, "r²SCAN+rVV10": 0.1, "optB88-vdW": 0.12, "RPBE": 0.1, "range": "0.05 eV, of values near zero (0.05 eV without RPBE)", "signs": "agree"}, "rates": {"about": "By transition-state theory, at kT/h over the highest in free energy of the top and the two sides, with no tunnelling, diffusion or count of equivalent paths. Where two fragments meet, a constant is per site, and is to be multiplied by both coverages. The adsorbate's atoms vibrate harmonically on a rigid slab, with imaginary modes and those under 50 cm⁻¹ raised to that, which understates the entropy of what is loosely bound.", "°C": [200, 300, 400], "forward": {"rev-vdW-DF2_zero_point_change_to_the_top_eV": -0.21, "rev-vdW-DF2_prefactor_over_the_top_at_300_°C_per_s": "3.8e+13", "log10_rate_constant_per_s": {"rev-vdW-DF2": [5.1, 6.7, 7.8], "r²SCAN+rVV10": [3.1, 5.0, 6.4], "optB88-vdW": [4.6, 6.3, 7.5], "RPBE": [6.5, 7.9, 8.8], "range": [3.4, 2.9, 2.4], "range_without_RPBE": [2.0, 1.7, 1.4]}}, "backward": {"rev-vdW-DF2_zero_point_change_to_the_top_eV": -0.12, "rev-vdW-DF2_prefactor_over_the_top_at_300_°C_per_s": "8.7e+12", "log10_rate_constant_per_s": {"rev-vdW-DF2": [4.4, 5.9, 7.0], "r²SCAN+rVV10": [2.7, 4.5, 5.8], "optB88-vdW": [4.5, 5.9, 7.0], "RPBE": [6.2, 7.4, 8.2], "range": [3.5, 2.9, 2.4], "range_without_RPBE": [1.8, 1.4, 1.2]}}}, "in_rev-vdW-DF2": {"apart": {"CH3N(CH3)CH2C(CH3)(O)O*": "O to 1 Cu; O to 2 Cu", "O*": "O to 3 Cu", "CH3N(CH2)CH2C(CH3)(O)O*": "C to 1 Cu; O to 2 Cu (×2)", "OH*": "O to 3 Cu"}, "along_the_path": {"before": {"eV_against_the_top_on_the_structures_mesh": -0.92, "parting_C6–H8_Å": 1.1, "forming_H8–O20_Å": 2.23, "bonded": "O to 2 Cu (×2); O to 3 Cu"}, "top": {"eV_against_the_top_on_the_structures_mesh": 0.0, "parting_C6–H8_Å": 1.38, "forming_H8–O20_Å": 1.19, "bonded": "O to 2 Cu (×2); O to 3 Cu"}, "after": {"eV_against_the_top_on_the_structures_mesh": -0.79, "parting_C6–H8_Å": 3.61, "forming_H8–O20_Å": 0.97, "bonded": "C to 1 Cu; O to 2 Cu (×2); O to 3 Cu"}}, "at_the_top": {"bonds_to_the_slab_Å": {"O18–Cu(s)": [2.01, 2.09], "O19–Cu(s)": [2.04, 2.04], "O20–Cu(s)": [1.96, 1.96, 1.99]}, "own_bonds_Å": {"C1–N5": 1.45, "N5–C6": 1.38, "C6–H8": 1.38, "N5–C10": 1.44, "C10–C13": 1.59, "C13–C14": 1.54, "C13–O18": 1.41, "C13–O19": 1.4, "H8–O20": 1.19}, "bader_charge_e": -1.59, "bader_charges_e": {"C1": 0.34, "N5": -1.06, "C6": 0.31, "C10": 0.37, "C13": 1.01, "C14": 0.01, "O18": -1.07, "O19": -1.07, "O20": -1.01}, "work_function_eV": {"clean": 5.02, "with_it": 3.77}, "d_band_centre_of_the_bonded_atoms_when_clean_eV": -2.44, "largest_move_of_a_slab_atom_Å": 0.16, "wavenumbers_cm-1": "1132i 55 64 82 116 128 133 172 184 201 251 275 303 322 334 366 382 428 450 479 514 558 572 611 763 816 845 869 927 1011 1032 1051 1066 1068 1088 1094 1179 1214 1250 1290 1329 1341 1374 1396 1410 1412 1420 1421 1439 1467 2869 2904 2934 2963 2969 2983 3008 3016 3017 3066", "structure_Å": "C1 0.00 0.00 3.27; H2 0.87 -0.30 2.66; H3 0.35 0.30 4.27; H4 -0.47 0.86 2.78; N5 -0.95 -1.10 3.37; C6 -2.29 -0.83 3.50; H7 -2.85 -1.62 4.03; H8 -2.97 -0.82 2.30; H9 -2.52 0.19 3.81; C10 -0.44 -2.42 3.60; H11 0.61 -2.36 3.90; H12 -1.02 -2.87 4.42; C13 -0.50 -3.46 2.40; C14 -0.57 -4.85 3.05; H15 -1.53 -4.97 3.58; H16 -0.50 -5.62 2.27; H17 0.26 -4.99 3.75; O18 0.69 -3.39 1.63; O19 -1.63 -3.21 1.62; O20 -3.50 -0.70 1.24; Cu(s) 1.50 -2.16 0.16; Cu(s) 0.34 -4.47 -0.03; Cu(s) -2.27 -4.41 0.11; Cu(s) -1.04 -2.12 0.00; Cu(s) -4.93 0.07 0.08; Cu(s) -3.67 -2.23 0.02; Cu(s) -2.23 0.10 -0.02"}}, "run_times": ["a search for a fragment's poses with the learned potential PET-MAD (83 atoms): 525 s on 16 vCPUs (AMD EPYC).", "a search for a step's saddles with the learned potential PET-MAD (84 atoms): 799 s on 16 vCPUs (AMD EPYC).", "rev-vdW-DF2 search for a saddle and its ends in our DFT code, with the learned potential PET-MAD choosing the steps (84 atoms): 713 s on 16 vCPUs (AMD EPYC).", "rev-vdW-DF2 relaxation of a slab in our DFT code (64 atoms): 33 s on 16 vCPUs (AMD EPYC).", "rev-vdW-DF2 single point on a slab in our DFT code, with a search for lower electronic states, 3 runs (64 to 84 atoms): 22 to 843 s each on 16 vCPUs (AMD EPYC).", "r²SCAN+rVV10 single point on a slab in our DFT code, with a search for lower electronic states, 2 runs (64 to 84 atoms): 210 to 686 s each on 16 vCPUs (AMD EPYC, Intel Xeon).", "optB88-vdW single point on a slab in our DFT code, with a search for lower electronic states, 2 runs (64 to 84 atoms): 73 to 95 s each on 16 vCPUs (Intel Xeon).", "RPBE single point on a slab in our DFT code, with a search for lower electronic states, 2 runs (64 to 84 atoms): 50 to 71 s each on 16 vCPUs (AMD EPYC, Intel Xeon).", "searches for saddles and their ends with a learned potential, and not DFT (84 atoms): 20 s on one shared H100.", "rev-vdW-DF2 force constants of an adsorbate by finite differences in our DFT code, 4 runs (84 atoms): 462 to 789 s each on 16 vCPUs (AMD EPYC, Intel Xeon)."]}